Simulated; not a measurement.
{"formula": "FeAgZn4", "space_group": "P4/mmm", "property": "relaxed structure and formation energy", "method": {"name": "r²SCAN", "program": "our DFT code", "known_error": "On magnetic metals in our tests, it missed measured formation enthalpies by 0.08 eV per atom and volumes by 2% on average. Its competing phases and elements may have used any of our builds. Put on one zero, their energies agreed within 0.13 meV per atom in nine of ten, but about one magnetic run in fifty ended in another state."}, "notes": ["A learned potential took the relaxation's first steps, and DFT finished it. No distortion of lower symmetry was looked for, except any that an order of spins or orbitals brings, so the crystal may be unstable against one.", "The hull is built from a list of measured and predicted phases of these elements, in the same method. Most of those were relaxed by a learned potential and then loosely by DFT, which in a few left the potential's cell as it was.", "In our tests the cohesive energies of 22 transition metals missed by 0.4 eV per atom on average, and a compound carries its elements' errors in proportion.", "The states at the Fermi level are averaged over about 0.1 eV.", "A label such as Zn1 counts that element's sites, in the structure's order.", "The formation energy is relative to ferromagnetic bcc Fe, fcc Ag and hcp Zn.", "Our list of phases has no other structure of this formula, so none was compared.", "r²SCAN puts the magnetic metals Cr, Fe and Co too low in energy beside many of their compounds, so one that has been made can seem unstable, most of all where that element is among its competing phases. In our tests, the formation energies of CoSb, Co₂P, Zr₂Co, HfCo₂, FeGe, FeSi and Cr₃Si lay about 0.1 to 0.2 eV per atom above measured ones, but those of Pt's alloys with Cr or Fe (CrPt₃, FePt, FePt₃ and Fe₃Pt) lay about as far below.", "r²SCAN can give a metal moments that are too large, or that the real one lacks, and can choose the wrong order."], "caution": "Some of these results are doubtful; see the notes after them.", "values": {"formation_energy_eV_per_atom": 0.002, "energy_above_hull_meV_per_atom": 41, "cohesive_energy_eV_per_atom": 2.23, "band_gap_eV": 0.0, "states_at_fermi_level_per_eV_per_atom": 0.29, "unenhanced_sommerfeld_coefficient_mJ_per_K2_per_mol_of_atoms": 0.67, "density_g_per_cm3": 8.36, "volume_Å3_per_atom": 14.08, "magnetic_order": "ferromagnetic", "kind_of_order_is_decided_in_this_method": false, "net_moment_μB_per_formula_unit": 2.75, "dimensions_of_bonding": 3, "is_polar": false, "nearest_neighbours_Å": {"Fe–Zn": 2.62, "Zn–Zn": 2.68, "Ag–Ag": 2.73}, "neighbours": {"Fe": "8 Zn at 2.62 Å and 4 Fe at 2.73 Å [cuboctahedron]", "Ag": "4 Ag at 2.73 Å and 8 Zn at 2.81 Å [cuboctahedron]", "Zn1": "8 Zn (4 at 2.68 and 4 at 2.73 Å) and 4 Ag at 2.81 Å [cuboctahedron]", "Zn2": "4 Fe at 2.62 Å and 8 Zn (4 at 2.68 and 4 at 2.73 Å) [cuboctahedron]"}, "lowest_mixture_of_other_formulas": [{"formula": "Fe4Zn9", "space_group": "I-43m", "share_of_atoms": 0.542, "formation_energy_eV_per_atom": -0.031, "structure_is_from": "the Materials Project"}, {"formula": "AgZn2", "space_group": "Fd-3m", "share_of_atoms": 0.35, "formation_energy_eV_per_atom": -0.048, "structure_is_by_analogy": true}, {"formula": "Ag6Zn7", "space_group": "R-3m", "share_of_atoms": 0.108, "formation_energy_eV_per_atom": -0.052, "structure_is_from": "Alexandria"}], "energy_above_that_mixture_meV_per_atom": 41}, "structure": {"cell": {"a": 2.726, "c": 11.372}, "sites": [["Fe", "1a", 0, 0, 0], ["Ag", "1d", 0.5, 0.5, 0.5], ["Zn", "2g", 0, 0, 0.3202], ["Zn", "2h", 0.5, 0.5, 0.1563]], "relaxed_in": "r²SCAN", "before_relaxation": {"source": "a calculated one from the Alexandria database", "space_group": "P4/mmm", "cell": {"a": 2.72, "c": 11.829}, "sites": [["Fe", "1a", 0, 0, 0], ["Ag", "1d", 0.5, 0.5, 0.5], ["Zn", "2g", 0, 0, 0.3205], ["Zn", "2h", 0.5, 0.5, 0.1516]]}}, "repeats": [{"of": "relaxation and ground state", "report": ["VASP relaxed FeAgZn₄ again in r²SCAN, from our DFT code's structure but with its own starting spins, with VASP's own PAW files and energies of the elements. Our DFT code's values are in brackets.", "It has space group P4/mmm, with a = 2.742 Å (2.726 Å), c = 11.245 Å (11.372 Å), and no atom shifted by more than 0.002 Å within the cell.", "Formation energy: 0.003 eV per atom (0.002).", "Volume: 14.09 Å³ per atom (14.08).", "Gap: 0.00 eV (0.00).", "Net moment: 2.72 μB per formula unit (2.75).", "Largest site moment: 2.89 μB (2.90).", "Magnetism: undecided, since the lowest states are too close to rank with confidence. One has opposed spins and no net moment, and the results here are for another, which is ferromagnetic, with a net moment of 2.72 μB per formula unit (μ₀M = 0.375 T). The moments within atomic spheres, whose radii are about 0.4 of each atom's shortest bond and so grow with it, are Fe 2.89, Zn2 −0.04 μB.", "This is the lowest state found from ten collinear starts. On the structure relaxed from parallel spins, rougher runs with fewer k-points give the states these energies in meV per Fe, by the share of Fe–Fe pairs that are opposed: none at 2.75 Å and all at 11.17 Å, −9.9; none at 2.75 Å and half at 11.17 Å, −6.5; parallel, 0; 1/4 at 2.75 Å and all at 11.17 Å, +95; all at 2.75 Å and all at 11.17 Å, +282. With each relaxed and with the full k-points, the best other state lies 0.4 meV per Fe higher. The list leaves out further states, from +167 up."], "run_times": {"this_calculation": ["The learned potential PET-OMat, finite-difference Hessian to precondition DFT's relaxation, 5 runs: from 9 s (6 atoms) to 11 s (12 atoms) on 4 vCPUs (AMD EPYC), summing to 52 s."]}}], "notes_on_the_results": {"notes": ["The magnetic order is undecided, since the lowest states are too close to rank with confidence."]}, "run_times": {"relaxation_and_ground_state": ["The learned potential PET-OMat, first guess at the structure, which DFT may not use (6 atoms): 11 s on 4 vCPUs (AMD EPYC).", "Our DFT code, r²SCAN single point, 9 runs: from 8 s (6 atoms, 98 k-points, spin-polarised) to 30 s (6 atoms, 1,296 k-points, spin-polarised) on 4 vCPUs (AMD EPYC), summing to 2.5 min.", "Our DFT code, r²SCAN single point, 7 runs (spin-polarised): from 12 s (12 atoms, 256 k-points, light settings) to 27 s (24 atoms, 196 k-points, light settings) on 16 vCPUs (AMD EPYC), summing to 2.1 min.", "Our DFT code, r²SCAN relaxation, 6 runs (spin-polarised): from 10 s (6 atoms, 484 k-points, 7 steps) to 39 s (12 atoms, 224 k-points, 10 steps) on 16 vCPUs (AMD EPYC), summing to 2.4 min.", "Our DFT code, r²SCAN single point (12 atoms, 676 k-points, spin-polarised): 59 s on 16 vCPUs (AMD EPYC).", "Our DFT code, r²SCAN relaxation (12 atoms, 676 k-points, spin-polarised, 7 steps): 5.2 min on 16 vCPUs (AMD EPYC).", "Our DFT code, r²SCAN single point with band energies (6 atoms, 1,296 k-points, bands at 241 k-points, spin-polarised): 15 s on 16 vCPUs (AMD EPYC).", "Together these used 3.1 vCPU-hours."]}}